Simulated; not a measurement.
{"title": "On fluorinated monoclinic HfO₂(-111), with 18.3 F per nm², NbCl₅ hands one Cl to one Hf atom, and leaves with one of the surface's halogen atoms", "sort": "barrier of a ligand exchange", "process": "A model of a step in thermal atomic layer etching. Materials and reagents are varied systematically, so this pair needn't be a known or workable etch.", "equation": "F* + NbCl₅ → Cl* + NbFCl₄", "notation": "A star marks what is bound to the surface. Each gas is the one written molecule, though some would condense or form dimers, as those of Al and Ga do strongly.", "surface": "fluorinated monoclinic HfO₂(-111), with 18.3 F per nm². The reacting atom is one of the top Hf atoms, chosen for its bonds to F. It starts with 5 F and 3 O as neighbours, of which 1 F is terminal. Only paths that hand the ligand to that atom were searched.", "series": [{"series": "On fluorides and fluorinated surfaces, NbCl₅ hands one Cl to a metal atom, and leaves with one of the surface's halogen atoms", "what_changes": "the surface", "here": "fluorinated monoclinic HfO₂(-111), with 18.3 F per nm²"}, {"series": "On fluorinated monoclinic HfO₂(-111), with 18.3 F per nm², a reagent hands one Cl to one Hf atom, and leaves with one of the surface's halogen atoms", "what_changes": "the reagent", "here": "NbCl₅"}], "method": {"slab": "The slab was cut from the bulk crystal, with 3 trilayers, of which the lowest is held. Some of the top layer's O were each exchanged for two F, at places that were sought with the learned potential PET-MAD and ranked in r²SCAN+rVV10. That layer is an oxyfluoride, with about a quarter of the F below the surface. Its back has the same ending, which is held too. For this record DFT relaxed all but the 48 held atoms of the slab's 132 (Hf₃₆O₄₈F₄₈), in a periodic cell of 11.87 by 12.09 Å at 114° (1.31 nm²) that is 27.5 Å high.", "dft": "Plane-wave PAW DFT, with a cutoff of 570 eV (around which the plane waves fade out), the Γ point alone, Gaussian smearing of 0.02 eV and a dipole correction. Each gas is one molecule in a box, at the same cutoff. Structures were converged on r²SCAN+rVV10's own forces, to 0.03 eV/Å unless a doubt says otherwise, by our optimiser, in which a learned potential only chooses the next point. Each energy is then a single point with a search for lower electronic states, magnetic ones included. The values in HSE06-D3(BJ), rev-vdW-DF2, RPBE and ωB97M-V are such single points on r²SCAN+rVV10's structures, and not those methods' own minima or saddles. RPBE has no dispersion term, so can put a state that dispersion binds, as it does a large adsorbed molecule, far too high.", "search": "Paths were searched with the potential PET-MAD (PET-MAD-S 1.6, learned from r²SCAN without spin), with D3(BJ) added. From 75 choices of reacting atoms it relaxed 235 poses with the bonds half made, tried to climb from 36 of them to saddles, and drove the bonds from 20 other starts, and found 22 paths, repeats included. The choices were of these sorts: Nb goes to a terminal F of the same Hf atom; Nb goes to a terminal F that isn't bonded to that Hf atom; Nb goes to a bridging F of the same Hf atom; Nb goes to a bridging F that isn't bonded to that Hf atom. 3 of the lowest paths were then tried in DFT. The record gives one that runs downhill from the gas if there is one, and otherwise the lowest, preferring those without side reactions. Each saddle has a negative curvature in DFT, and was followed down on both sides. A lower path, or another reaction altogether, may exist. Any barrier between the gas and the path's start wasn't searched for in DFT. Where a path's products lie above its saddle, it was ranked mostly by their energy in the potential. The potential also searched for deeper bound states, from about 30 starts in which the ligand had already passed.", "zero_point_terms": "They are harmonic, from the vibrations of 9 atoms at and around the reacting bonds, with all the others held.", "warnings": "The optimiser's points go through the program's interface for dynamics, which can warn of a trajectory's energy whenever the search jumps to an unrelated structure. A real change of electronic state at a given structure shows against its single point, and is then listed as a doubt."}, "known_errors": ["This sort missed our check against the temperatures at which chlorosilanes begin to exchange Cl for F on fluoride powders, which tests only an order. Over 14 cases, the path's highest point over the free reagent in r²SCAN+rVV10 put 16 of 22 like pairs (73%) in the measured order, where the mark was 75% and chance gives 50%. No other reagent or sort of surface was tested. Si(CH₃)₄, which doesn't react, lay above SiCl₄ on 5 of the 5 fluorides that have both values, where the mark was 5 of 6. No single step's measured barrier was found.", "A search with twice the effort and another seed led DFT to a highest saddle or a product over 0.1 eV lower in 8 of 28 repeated cases (by up to 1.19 eV), and to another sort of outcome in 3. On bare oxides alone, it found a lower one in 4 of 7. A finer k-mesh changed 14 cases' energies by 0.003 eV on average (0.4% of their mean size), and by at most 0.01.", "Molecules and crystals passed our check of the changes between like cases, against measured or tabulated enthalpies, which include the vibrations that these energies lack. r²SCAN+rVV10's mean errors, with their shares of the enthalpies' mean size, were 0.17 eV (5%) for 19 sublimations of halides, 0.10 eV (9%) for 13 gaseous dimers and adducts, 0.31 eV (33%) for 9 gas reactions that each exchange two to four F for Cl (half of it from InF₃ alone) and 0.33 eV (35%) for 4 reactions that form gaseous acetylacetonates. In the first two groups its values mostly lie above the enthalpies. On r²SCAN+rVV10's structures the four shares were 4, 8, 50 and 52% in HSE06-D3(BJ); 11, 10, 39 and 46% in rev-vdW-DF2; 43, 42, 41 and 53% in RPBE; 4, 5, 35 and 24% in ωB97M-V.", "Energies are electronic ones, extrapolated to no smearing, with no zero-point, thermal or entropy terms and no spin–orbit coupling. They hold for this slab and coverage, and the slab's size wasn't varied for this case."], "doubts": ["Some of these results are doubtful; see the notes after them."], "reacting_bonds": {"site_and_mechanism": "Nb goes to a bridging F of the same Hf atom", "bonds_to_form": ["Cl134–Hf112", "Nb133–F122"], "bonds_to_break": ["Nb133–Cl134"], "bonds_free_to_break_or_stay": ["F122–Hf107", "F122–Hf112"]}, "outcome": "Two saddles were found on the path. This path's largest rise is from the path's end to the products apart. Off this path, a larger rise is the leaving molecule's desorption (with any later settling of the surface), after the exchange, from the most strongly bound state that a separate search found.", "values": [{"quantity": "barrier", "definition": "The energy of saddle 2 less that of the path's start. It's the path's largest rise from a minimum to a later saddle. Each method takes its own largest such value, among the sound states that it calculated, so in RPBE it's from the path's start to saddle 1.", "eV": {"r²SCAN+rVV10": 0.72, "HSE06-D3(BJ)": 0.73, "rev-vdW-DF2": 0.74, "RPBE": 0.96, "ωB97M-V": 0.72}, "agreement": "The slab's 4 methods with dispersion span 0.02 eV, or 3% of r²SCAN+rVV10's value.", "zero_point_term_to_add_eV": {"r²SCAN+rVV10": 0.0}}, {"quantity": "saddle's energy from the gas", "definition": "The energy of saddle 2 less that of the reactants apart. It's negative where the saddle lies below the gas's level. Each method takes its own largest such value, among the sound states that it calculated, so in RPBE it's from the reactants apart to saddle 1.", "eV": {"r²SCAN+rVV10": -0.12, "HSE06-D3(BJ)": -0.23, "rev-vdW-DF2": 0.21, "RPBE": 1.93, "ωB97M-V": -0.27}, "agreement": "The slab's 4 methods with dispersion disagree on the sign, and span 0.48 eV, at least twice the size of r²SCAN+rVV10's value. RPBE, without dispersion, has the opposite sign to r²SCAN+rVV10.", "zero_point_term_to_add_eV": {"r²SCAN+rVV10": 0.03}}, {"quantity": "reverse barrier", "definition": "The energy of saddle 2 less that of the path's end. It's the largest such rise on the way back from the path's end. Each method takes its own largest such value, among the sound states that it calculated, so in RPBE it's from the path's end to saddle 1.", "eV": {"r²SCAN+rVV10": 0.77, "HSE06-D3(BJ)": 0.94, "rev-vdW-DF2": 0.94, "RPBE": 1.69, "ωB97M-V": 0.74}, "agreement": "The slab's 4 methods with dispersion span 0.20 eV, or 26% of r²SCAN+rVV10's value.", "zero_point_term_to_add_eV": {"r²SCAN+rVV10": 0.0}}, {"quantity": "largest rise", "definition": "Each method's own largest rise from one state to a later one, between the reactants and the products, among the path's states that it calculated. In r²SCAN+rVV10 it's from the path's end to the products apart.", "eV": {"r²SCAN+rVV10": 1.54, "HSE06-D3(BJ)": 1.62, "rev-vdW-DF2": 1.17, "RPBE": 1.93, "ωB97M-V": 1.57}, "agreement": "The slab's 4 methods with dispersion span 0.45 eV, or 29% of r²SCAN+rVV10's value.", "zero_point_term_to_add_eV": {"r²SCAN+rVV10": -0.03}}, {"quantity": "adsorption energy", "definition": "The energy of the path's start less that of the reactants apart. It's negative where the gas binds. That state is a chemically bound adduct, with Nb133–F127 formed. Only places near the reacting sites were searched.", "eV": {"r²SCAN+rVV10": -0.84, "HSE06-D3(BJ)": -0.96, "rev-vdW-DF2": -0.53, "RPBE": 0.97, "ωB97M-V": -0.99}, "agreement": "The slab's 4 methods with dispersion agree on the sign, and span 0.46 eV, or 55% of r²SCAN+rVV10's value. RPBE, without dispersion, has the opposite sign to r²SCAN+rVV10.", "zero_point_term_to_add_eV": {"r²SCAN+rVV10": 0.03}}, {"quantity": "reaction energy", "definition": "The energy of the products apart less that of the reactants apart. It's negative where the step releases energy. The surface after was relaxed from this path's end, and may not be in its lowest form.", "eV": {"r²SCAN+rVV10": 0.65, "HSE06-D3(BJ)": 0.46, "rev-vdW-DF2": 0.44, "RPBE": -0.09, "ωB97M-V": 0.55}, "agreement": "The slab's 4 methods with dispersion agree on the sign, and span 0.21 eV, or 32% of r²SCAN+rVV10's value. RPBE, without dispersion, has the opposite sign to r²SCAN+rVV10.", "zero_point_term_to_add_eV": {"r²SCAN+rVV10": -0.01}}, {"quantity": "reaction energy before anything leaves", "definition": "The energy of the path's end less that of the reactants apart.", "eV": {"r²SCAN+rVV10": -0.89, "HSE06-D3(BJ)": -1.17, "rev-vdW-DF2": -0.73, "RPBE": 0.24, "ωB97M-V": -1.02}, "agreement": "The slab's 4 methods with dispersion agree on the sign, and span 0.44 eV, or 49% of r²SCAN+rVV10's value. RPBE, without dispersion, has the opposite sign to r²SCAN+rVV10.", "zero_point_term_to_add_eV": {"r²SCAN+rVV10": 0.03}}, {"quantity": "desorption energy of what leaves", "definition": "The energy of the products apart less that of the path's end. It includes the surface's relaxation afterwards, and no barrier to it was searched for.", "eV": {"r²SCAN+rVV10": 1.54, "HSE06-D3(BJ)": 1.62, "rev-vdW-DF2": 1.17, "RPBE": -0.34, "ωB97M-V": 1.57}, "agreement": "The slab's 4 methods with dispersion agree on the sign, and span 0.45 eV, or 29% of r²SCAN+rVV10's value. RPBE, without dispersion, has the opposite sign to r²SCAN+rVV10.", "zero_point_term_to_add_eV": {"r²SCAN+rVV10": -0.03}}, {"quantity": "reaction energy once the surface has settled", "definition": "The same equation's energy, with the surface after in the lowest form that a separate search found for the ligand on that atom. It was relaxed by DFT, at a cutoff of 570 eV throughout, and no path to it was calculated. This record's doubts don't cover that form. r²SCAN+rVV10 chose that product, and in RPBE the path's own is lower.", "eV": {"r²SCAN+rVV10": 0.18, "rev-vdW-DF2": 0.19, "RPBE": 0.3, "HSE06-D3(BJ)": 0.14, "ωB97M-V": 0.1}, "agreement": "The slab's 4 methods with dispersion agree on the sign, and span 0.09 eV, or 50% of r²SCAN+rVV10's value. RPBE, without dispersion, has the same sign as r²SCAN+rVV10."}, {"quantity": "energy of the deepest bound state that a separate search found", "definition": "From the reactants apart. The potential proposed it, and DFT relaxed it. The way into it wasn't calculated. In it the exchange is done, and the molecule that is to leave is still adsorbed. It has the bonds Hf107–Cl135 2.71, Hf108–Cl134 2.55, Hf112–F122 2.24, Hf112–Cl134 2.74, F122–Nb133 1.98, F125–Nb133 2.10, Nb133–Cl135 2.53, Nb133–Cl136 2.25, Nb133–Cl137 2.25 and Nb133–Cl138 2.25 Å. Hf108 has moved 1.5 Å.", "eV": {"r²SCAN+rVV10": -1.11, "HSE06-D3(BJ)": -1.37, "rev-vdW-DF2": -0.93, "RPBE": 0.14, "ωB97M-V": -1.3}, "agreement": "The slab's 4 methods with dispersion agree on the sign, and span 0.44 eV, or 40% of r²SCAN+rVV10's value. RPBE, without dispersion, has the opposite sign to r²SCAN+rVV10."}, {"quantity": "rise from that state", "definition": "The energy of the leaving gas and the surface after the step, less that state's. It is the leaving molecule's desorption (with any later settling of the surface), after the exchange, from the most strongly bound state that a separate search found. It matters only if the molecule reaches that state. The other values count from the path's own states.", "eV": {"r²SCAN+rVV10": 1.76, "HSE06-D3(BJ)": 1.83, "rev-vdW-DF2": 1.37, "RPBE": -0.24, "ωB97M-V": 1.85}, "agreement": "The slab's 4 methods with dispersion span 0.48 eV, or 27% of r²SCAN+rVV10's value. RPBE, without dispersion, has the opposite sign to r²SCAN+rVV10."}], "states": {"about": "All of these are r²SCAN+rVV10's, unless a key names another method. An atom's number is its place in the cell, and a bonded neighbour is any atom within about 1.3 times the sum of the covalent radii, which at a saddle can be a mere contact. Energies count from the surface before the step, with any arriving gas far away. An imaginary wavenumber is from DFT's curvature along a direction that the optimiser's model gave, so its size is a lower limit. A slab's gap and edges are those of the whole thin slab at its k-points, surface states and underside included, so they aren't the material's own. Where a molecule has no bound empty level, its LUMO is a state of its box. The dipole is the whole cell's, and is positive where its positive end is on top. A bond is called parted once it's over a fifth longer than at first, so its atoms can still be bonded neighbours.", "in_order": [{"state": "the surface before the step", "is": "a minimum", "lengths_Å": {"F122–Hf107": 2.04, "F122–Hf112": 2.32}, "bonded_neighbours_Å": {"Hf107": "F127 1.89, F122 2.04, F100 2.18, F95 2.28, F124 2.35, O109 2.14, O91 2.20, O79 2.45, O89 2.58", "Hf112": "F131 1.89, F102 2.18, F119 2.21, F122 2.32, F116 2.42, O109 2.02, O89 2.15, O86 2.17", "F122": "Hf107 2.04, Hf112 2.32"}, "bader_charges_e": {"Hf107": 2.82, "Hf112": 2.82, "F122": -0.74}, "gap_eV": {"r²SCAN+rVV10": 5.26, "HSE06-D3(BJ)": 6.45}, "band_edges_from_the_vacuum_eV": {"r²SCAN+rVV10": {"highest_filled": -9.73, "lowest_empty": -4.48}, "HSE06-D3(BJ)": {"highest_filled": -10.62, "lowest_empty": -4.17}}, "dipole_e_Å": 0.02}, {"state": "the arriving gas", "is": "a molecule of NbCl₅", "lengths_Å": {"Nb133–Cl134": 2.32}, "bonded_neighbours_Å": {"Nb133": "Cl137 2.27, Cl136 2.27, Cl138 2.27, Cl135 2.32, Cl134 2.32", "Cl134": "Nb133 2.32"}, "bader_charges_e": {"Nb133": 2.41, "Cl134": -0.51}, "homo_lumo_gap_eV": {"r²SCAN+rVV10": 3.18, "HSE06-D3(BJ)": 4.05}}, {"state": "the path's start", "is": "a minimum", "energy_eV": -0.84, "lengths_Å": {"Cl134–Hf112": 2.63, "Nb133–F122": 3.58, "Nb133–Cl134": 2.59, "F122–Hf107": 2.11, "F122–Hf112": 2.92}, "bonded_neighbours_Å": {"Hf107": "O109 2.07, O91 2.15, O79 2.18, O89 2.21, F127 2.07, F122 2.11, F100 2.15, F95 2.25", "Hf112": "O86 2.01, O109 2.03, O89 2.23, F131 2.08, F119 2.20, F116 2.28, F102 2.30, Cl134 2.63", "F122": "Hf107 2.11, Hf98 2.23", "Nb133": "F127 2.15, Cl135 2.24, Cl136 2.26, Cl138 2.26, Cl137 2.36, Cl134 2.59", "Cl134": "Nb133 2.59, Hf112 2.63"}, "bader_charges_e": {"Hf107": 2.82, "Hf112": 2.79, "F122": -0.75, "Nb133": 2.5, "Cl134": -0.62, "sum over the atoms from the gas": 0.12}, "gap_eV": {"r²SCAN+rVV10": 2.98, "HSE06-D3(BJ)": 3.9}, "dipole_e_Å": 0.6, "other_bonds_since_the_reactants": "Hf98–F122, Hf104–Cl137, Hf108–F131 and F127–Nb133 formed, and O81–Hf108, O90–Hf108, F96–Hf108 and Hf107–F124 parted"}, {"state": "saddle 1", "is": "a saddle", "energy_eV": -0.23, "lengths_Å": {"Cl134–Hf112": 2.51, "Nb133–F122": 2.41, "Nb133–Cl134": 2.73, "F122–Hf107": 2.12, "F122–Hf112": 2.56}, "angles_deg": {"Nb133–Cl134–Hf112": 105, "F122–Hf112–Cl134": 65, "Cl134–Nb133–F122": 63, "Hf107–F122–Nb133": 108, "Hf112–F122–Nb133": 113}, "imaginary_wavenumber_per_cm": 36, "bonded_neighbours_Å": {"Hf107": "O109 2.02, O91 2.10, O79 2.12, O89 2.27, F127 2.06, F122 2.12, F95 2.16, F100 2.20", "Hf112": "O109 2.01, O86 2.05, O89 2.22, F131 2.15, F102 2.25, F119 2.31, F116 2.32, F122 2.56, Cl134 2.51", "F122": "Hf107 2.12, Hf112 2.56, Nb133 2.41", "Nb133": "F127 2.15, F122 2.41, Cl135 2.24, Cl138 2.27, Cl136 2.27, Cl137 2.48, Cl134 2.73", "Cl134": "Hf112 2.51, Nb133 2.73"}, "bader_charges_e": {"Hf107": 2.8, "Hf112": 2.77, "F122": -0.78, "Nb133": 2.52, "Cl134": -0.61}, "gap_eV": {"r²SCAN+rVV10": 2.85, "HSE06-D3(BJ)": 3.77}, "dipole_e_Å": 0.53, "other_bonds_since_the_reactants": "Hf99–F131, Hf104–F119, Hf104–Cl137, Hf108–F131 and F127–Nb133 formed, and O81–Hf108, O90–Hf108 and Hf107–F124 parted"}, {"state": "intermediate 1", "is": "a minimum", "energy_eV": -0.23, "lengths_Å": {"Cl134–Hf112": 2.49, "Nb133–F122": 2.32, "Nb133–Cl134": 2.77, "F122–Hf107": 2.14, "F122–Hf112": 2.57}, "other_bonds_since_the_reactants": "Hf99–F131, Hf104–F119, Hf104–Cl137, Hf108–F131 and F127–Nb133 formed, and O81–Hf108, O90–Hf108 and Hf107–F124 parted"}, {"state": "saddle 2", "is": "a saddle", "energy_eV": -0.12, "lengths_Å": {"Cl134–Hf112": 2.45, "Nb133–F122": 2.27, "Nb133–Cl134": 3.09, "F122–Hf107": 2.18, "F122–Hf112": 2.41}, "angles_deg": {"Nb133–Cl134–Hf112": 95, "F122–Hf112–Cl134": 69, "Cl134–Nb133–F122": 59, "Hf107–F122–Nb133": 111, "Hf112–F122–Nb133": 122}, "imaginary_wavenumber_per_cm": 65, "bonded_neighbours_Å": {"Hf107": "O109 2.01, O91 2.09, O79 2.11, O89 2.29, F127 2.06, F95 2.15, F100 2.17, F122 2.18", "Hf112": "O109 2.01, O86 2.05, O89 2.19, F119 2.21, F102 2.21, F116 2.39, F122 2.41, F131 2.65, Cl134 2.45", "F122": "Hf107 2.18, Hf112 2.41, Nb133 2.27", "Nb133": "F127 2.18, F122 2.27, Cl135 2.23, Cl138 2.26, Cl136 2.27, Cl137 2.43, Cl134 3.09", "Cl134": "Hf112 2.45, Nb133 3.09"}, "bader_charges_e": {"Hf107": 2.8, "Hf112": 2.75, "F122": -0.78, "Nb133": 2.51, "Cl134": -0.62}, "gap_eV": {"r²SCAN+rVV10": 2.91, "HSE06-D3(BJ)": 3.85}, "dipole_e_Å": 0.61, "other_bonds_since_the_reactants": "Hf99–F131, Hf104–F119, Hf104–Cl137, Hf108–F131 and F127–Nb133 formed, and O81–Hf108, O90–Hf108, F96–Hf108, Hf107–F124 and Hf112–F131 parted"}, {"state": "the path's end", "is": "a minimum", "energy_eV": -0.89, "lengths_Å": {"Cl134–Hf112": 2.64, "Nb133–F122": 2.14, "Nb133–Cl134": 4.16, "F122–Hf107": 3.0, "F122–Hf112": 2.12}, "bonded_neighbours_Å": {"Hf107": "F127 2.04, F100 2.12, F95 2.18, O91 2.06, O79 2.08, O109 2.09, O89 2.14", "Hf112": "O86 2.05, O109 2.08, O89 2.24, F119 2.10, F122 2.12, F102 2.19, F116 2.33, Cl134 2.64", "F122": "Hf112 2.12, Nb133 2.14", "Nb133": "F127 2.12, F122 2.14, Cl135 2.23, Cl136 2.25, Cl138 2.28, Cl137 2.36", "Cl134": "Hf108 2.59, Hf112 2.64"}, "bader_charges_e": {"Hf107": 2.79, "Hf112": 2.81, "F122": -0.77, "Nb133": 2.57, "Cl134": -0.64}, "gap_eV": {"r²SCAN+rVV10": 3.2, "HSE06-D3(BJ)": 4.21}, "dipole_e_Å": 0.68, "other_bonds_since_the_reactants": "Hf97–F123, Hf103–F131, Hf108–F131, Hf108–Cl134 and F127–Nb133 formed, and O81–Hf108, O90–Hf108, O92–Hf108, F96–Hf108, Hf107–F124 and Hf112–F131 parted"}, {"state": "the surface after the step", "is": "a minimum", "lengths_Å": {"Cl134–Hf112": 2.52}, "bonded_neighbours_Å": {"Hf107": "F100 2.04, F127 2.06, F95 2.18, O79 2.09, O109 2.10, O91 2.11, O89 2.16", "Hf112": "O86 2.02, O109 2.04, O89 2.21, F119 2.14, F102 2.27, F116 2.31, F127 2.47, Cl134 2.52", "Cl134": "Hf112 2.52, Hf108 2.81"}, "bader_charges_e": {"Hf107": 2.79, "Hf112": 2.76, "Cl134": -0.63}, "gap_eV": {"r²SCAN+rVV10": 4.74, "HSE06-D3(BJ)": 5.84}, "band_edges_from_the_vacuum_eV": {"r²SCAN+rVV10": {"highest_filled": -9.25, "lowest_empty": -4.52}, "HSE06-D3(BJ)": {"highest_filled": -10.01, "lowest_empty": -4.17}}, "dipole_e_Å": 0.15, "other_bonds_since_the_reactants": "Hf103–F131, Hf108–F131, Hf108–Cl134 and Hf112–F127 formed, and O81–Hf108, O90–Hf108, O92–Hf108, F96–Hf108, Hf107–F124 and Hf112–F131 parted"}, {"state": "the leaving gas", "is": "a molecule of NbCl₄F", "lengths_Å": {"Nb133–F122": 1.87}, "bonded_neighbours_Å": {"F122": "Nb133 1.87", "Nb133": "F122 1.87, Cl135 2.27, Cl136 2.27, Cl138 2.27, Cl137 2.32"}, "bader_charges_e": {"F122": -0.61, "Nb133": 2.54}, "homo_lumo_gap_eV": {"r²SCAN+rVV10": 3.64, "HSE06-D3(BJ)": 4.54}}]}, "structures": {"about": "Positions in Å of the reacting groups and the atoms that hold them, with the vacuum along +z. The minima and saddles are r²SCAN+rVV10's. The slab is periodic in its plane, so two bonded atoms may be printed a cell apart.", "the path's start": "Hf98 7.74 5.39 14.18; Hf104 10.10 -0.36 14.61; Hf107 7.67 2.04 14.49; Hf108 13.68 5.32 15.45; Hf112 10.66 3.31 15.01; F122 7.85 3.76 15.70; F127 7.42 1.39 16.44; Nb133 8.09 1.51 18.48; Cl134 9.97 3.01 17.53; Cl135 6.41 0.14 19.09; Cl136 9.17 1.57 20.46; Cl137 9.45 -0.22 17.65; Cl138 6.96 3.47 18.69", "saddle 1": "Hf98 7.73 5.43 14.08; Hf104 10.15 -0.33 14.69; Hf107 7.59 1.93 14.45; Hf108 13.68 5.33 15.32; Hf112 10.55 3.28 15.02; F122 8.17 3.27 15.98; F127 7.16 1.19 16.32; Nb133 8.02 2.08 18.08; Cl134 10.41 3.28 17.53; Cl135 6.22 1.07 18.96; Cl136 9.12 1.85 20.06; Cl137 9.43 0.15 17.40; Cl138 7.32 4.19 18.51", "saddle 2": "Hf98 7.73 5.47 14.07; Hf104 10.13 -0.36 14.63; Hf107 7.59 1.90 14.43; Hf108 13.66 5.36 15.57; Hf112 10.51 3.26 15.02; F122 8.34 3.16 16.04; F127 7.14 1.19 16.31; Nb133 8.00 2.16 18.06; Cl134 10.67 3.59 17.44; Cl135 6.23 1.17 18.96; Cl136 9.16 2.08 20.00; Cl137 9.51 0.35 17.41; Cl138 7.34 4.29 18.40", "the path's end": "Hf98 7.74 5.50 14.11; Hf104 10.11 -0.37 14.55; Hf107 7.68 1.93 14.39; Hf108 13.70 5.54 16.29; Hf112 10.67 3.36 15.06; F122 9.25 3.18 16.63; F127 7.29 1.73 16.39; Nb133 8.18 2.26 18.24; Cl134 11.70 4.26 17.32; Cl135 6.56 1.14 19.29; Cl136 9.59 2.77 19.91; Cl137 9.48 0.37 17.68; Cl138 7.16 4.29 18.20"}, "notes_on_the_results": {"doubts": ["At the path's start F131 has already moved 1.5 Å, and bonded to a new metal atom. That move's saddle wasn't sought, and may be the higher one.", "This path leaves the surface 0.47 eV above its lowest form, so its reaction energy, and any rise to its products, overstate what the exchange has to cost."]}, "run_times": ["search for a molecule's low forms with the learned potential OrbMol-v2, 2 runs (6 atoms): 14 to 24 s each on 8 vCPUs (AMD EPYC, Intel Xeon).", "search for the step's paths with the learned potential PET-MAD and D3(BJ) (138 atoms): 6,424 s on 16 vCPUs (AMD EPYC).", "r²SCAN+rVV10 relaxation, with the learned potential PET-MAD choosing the steps, 13 runs (132 to 138 atoms): 49 to 190 s each on 16 vCPUs (AMD EPYC, Intel Xeon).", "r²SCAN+rVV10 single point, with a search for lower electronic states, 18 runs (132 to 138 atoms): 105 to 260 s each on 16 vCPUs (AMD EPYC, Intel Xeon).", "r²SCAN+rVV10 relaxation of a molecule in the DFT code, with the learned potential PET-MAD choosing the steps, 3 runs (6 atoms): 27 to 47 s each on 8 vCPUs (AMD EPYC, Intel Xeon).", "r²SCAN+rVV10 single point of a molecule in the DFT code, with a search for lower electronic states, 6 runs (6 atoms): 46 to 87 s each on 8 vCPUs (AMD EPYC).", "r²SCAN+rVV10 search for saddles and their ends in the DFT code, with the learned potential PET-MAD choosing the steps (138 atoms): 4,405 s on 16 vCPUs (AMD EPYC).", "rev-vdW-DF2 single point of a molecule in the DFT code, with a search for lower electronic states, 4 runs (6 atoms): 18 to 49 s each on 8 vCPUs (AMD EPYC, Intel Xeon).", "RPBE single point of a molecule in the DFT code, with a search for lower electronic states, 4 runs (6 atoms): 19 to 26 s each on 8 vCPUs (AMD EPYC, Intel Xeon).", "HSE06-D3(BJ) single point of a molecule in the DFT code, with a search for lower electronic states, 2 runs (6 atoms): 21 to 22 s each on 8 vCPUs (AMD EPYC).", "ωB97M-V single point of a molecule in the DFT code, with a search for lower electronic states, 2 runs (6 atoms): 48 to 125 s each on 8 vCPUs (AMD EPYC, Intel Xeon).", "rev-vdW-DF2 single point, with a search for lower electronic states, 4 runs (132 to 138 atoms): 56 to 95 s each on 16 vCPUs (AMD EPYC).", "RPBE single point, with a search for lower electronic states, 4 runs (132 to 138 atoms): 46 to 75 s each on 16 vCPUs (AMD EPYC).", "HSE06-D3(BJ) single point, with a search for lower electronic states, 2 runs (132 atoms): 24 to 28 s each on one H200.", "ωB97M-V single point, with a search for lower electronic states, 2 runs (132 atoms): 51 to 54 s each on one H200.", "rev-vdW-DF2 single points on 5 structures in the DFT code, with a search for lower electronic states (138 atoms): 337 s on 16 vCPUs (AMD EPYC).", "RPBE single points on 5 structures in the DFT code, with a search for lower electronic states (138 atoms): 402 s on 16 vCPUs (AMD EPYC).", "HSE06-D3(BJ) single points on 5 structures in the DFT code, with a search for lower electronic states (138 atoms): 115 s on one H100.", "ωB97M-V single points on 5 structures in the DFT code, with a search for lower electronic states (138 atoms): 255 s on one H200.", "r²SCAN+rVV10 force constants by finite differences in the DFT code, 6 runs (132 to 138 atoms): 186 to 1,402 s each on 16 vCPUs (AMD EPYC, Intel Xeon).", "r²SCAN+rVV10 force constants by finite differences in the DFT code, 2 runs (6 atoms): 137 to 239 s each on 8 vCPUs (AMD EPYC, Intel Xeon).", "search for bound states with the learned potential PET-MAD and D3(BJ) (138 atoms): 360 s on 16 vCPUs (AMD EPYC).", "HSE06-D3(BJ) single point, with a search for lower electronic states, 2 runs (132 to 138 atoms): 23 to 27 s each on one H100.", "ωB97M-V single point, with a search for lower electronic states, 2 runs (132 to 138 atoms): 58 to 61 s each on one H100.", "search for low forms with the learned potential PET-MAD and D3(BJ) (132 atoms): 1,632 s on 16 vCPUs (AMD EPYC).", "r²SCAN+rVV10 relaxation of a molecule in the DFT code, with the learned potential OrbMol-v2 choosing the steps, 3 runs (6 atoms): 25 to 32 s each on 16 vCPUs (AMD EPYC).", "HSE06-D3(BJ) single point of a molecule in the DFT code, with a search for lower electronic states, 2 runs (6 atoms): 12 to 18 s each on one H200.", "ωB97M-V single point of a molecule in the DFT code, with a search for lower electronic states, 2 runs (6 atoms): 17 to 22 s each on one H200."]}